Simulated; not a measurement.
{"formula": "PdAu4Zn", "space_group": "C2/m", "property": "Bader charges", "method": {"name": "r²SCAN, with Bader's analysis of the density", "program": "our DFT code", "known_error": "In our tests on over 100 crystals, our DFT code's and VASP's mean charges of an element differed by 0.01 e in the median, and by about 0.3 e at most, in perchlorates, where our DFT code's match a calculation with all the electrons."}, "notes": ["A Bader charge is not an oxidation state: in a salt it's usually smaller, and in an alloy it also counts how the atoms share the space.", "Our own script averages the atoms' charges, and gives any maximum of the density on a bond between two like atoms of a non-metal or metalloid to those atoms.", "Electrons between the atoms, as in an electride, count as an atom's unless the density has a maximum there.", "The values leave out spin–orbit coupling."], "structure": {"cell": {"a": 9.103, "b": 4.016, "c": 5.704, "beta": 108.9}, "sites": [["Pd", "2a", 0, 0, 0], ["Au", "4i", 0.3345, 0, 0.6676], ["Au", "4i", 0.3391, 0, 0.1742], ["Zn", "2c", 0, 0, 0.5]], "relaxed_in": "r²SCAN", "starting_structure": "a calculated one from the Alexandria database"}, "values": {"mean_charges_e": {"Pd": -0.01, "Au": -0.18, "Zn": 0.71}, "mean_basin_volumes_Å3": {"Pd": 15.7, "Au": 17.9, "Zn": 11.4}}, "ground_state": {"method": "r²SCAN", "program": "our DFT code", "energy_above_hull_meV_per_atom": 32, "magnetic_order": "none"}, "run_times": {"this_property": ["Our DFT code, r²SCAN single point with Bader charges (6 atoms, 972 k-points): 47 s on 4 vCPUs (AMD EPYC)."]}}